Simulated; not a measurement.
{"formula": "Bi2SeS2", "space_group": "Immm", "property": "barrier to an ion's migration", "of": {"ion": "Bi", "charge": 3, "mechanism": "interstitial", "path": "the easiest"}, "method": {"name": "HSE06 in a supercell, on paths from nudged elastic bands in the learned potential PET-MAD", "program": "The DFT code, with UPET 0.3.1 and ASE 3.30 for the paths", "known_error": "In our tests on 21 barriers of charged defects in insulators, nearly all of them vacancies, HSE06 missed the measured one by 0.16 eV on average and was too low in 17, where r²SCAN missed by 0.13 eV; none of those had a charge of over 2, for which supercells err more."}, "notes": ["The barrier is the least energy, above the lowest form of one isolated interstitial, at which the hops that were found join into an endless path. The energy to make the interstitial, its binding to other defects, and zero-point motion are left out.", "The potential's own figures and the hops' lengths come from structures that the learned potential PET-MAD relaxed and DFT didn't. The potential was trained on r²SCAN, and has no notion of charge.", "HSE06 samples the supercell's whole zone with one special k-point.", "Within one search, any second potential only recalculates the energies, with no atom moved, and its figures aren't given here.", "The search follows a limited number of forms and hops, and can miss a lower path.", "Fixed settings of the search for hops, unless a run says otherwise: BFGS relaxes the defect's forms to 0.015 eV/Å or for 150 steps, whichever comes first. Each hop is first relaxed halfway along, in up to 5 of the roomiest ways past the atoms in between. Only hops that may bear on a barrier, and a few more, get a band, by one of those ways. Another way gets one only if its middle lies below that band's top, so a lower way can be missed. A band starts with 5 to 9 images between its ends, and has springs of 1 eV/Å² and the improved tangent. FIRE moves it to 0.3 eV/Å or for 25 steps, and then, with its top image climbing and looser limits for the others, to 0.04 eV/Å or for 80 steps. A band that passes a resting place is split there. A top image that hasn't settled is then moved on its own, by BFGS. A hop is given up if its ends relax to other places, if over 0.12 eV/Å is left on its top image, or if an atom jumps over 2.2 Å between images. In a larger cell BFGS relaxes each form and saddle to 0.01 eV/Å or for 110 steps, with a saddle kept from moving along its unstable mode, or along its band if none is found. It counts as lost there if its fastest atom's distance to one of its 4 nearest neighbours changes by over 0.3 Å. Any band still running 120 minutes into the search is stopped, and so is any relaxation at 180 minutes.", "Fixed settings of the denser bands in PET-MAD: up to 12 hops that still have no saddle, and may decide the easiest path or the barrier that was asked for, get such bands from two starts, and keep the lower. Those have 7 to 35 images between their ends, whatever number the run has set, and springs of 5 eV/Å². FIRE moves them whole for up to 250 steps, and only then do their top images climb, by BFGS. They are given up 220 minutes into the search, and in this potential the search's other two limits on time are 180 minutes longer than usual.", "Fixed settings of DFT's correction of a hop: it takes up to 10 quasi-Newton steps, which start from the potential's force constants and move no atom over 0.2 Å. They end once the next is predicted to change the energy by under 0.02 eV, or 0.06 after the last that is allowed, and that change is added. A saddle whose first forces reach 0.15 eV/Å (rms) is also tested by a step off it, if any step is left. HSE06 takes its own such steps after the semilocal functional's, from that one's geometry and force constants wherever it has settled the cell.", "The values leave out spin–orbit coupling.", "The remaining notes are on the crystal's structure and ground state.", "The ground state's two gaps alone don't show whether spin–orbit coupling has inverted the bands.", "Without spin–orbit coupling, the gap in r²SCAN+rVV10 of a compound of Pb, Bi or Po can be far wider than the real one, as it is in PbTe and Bi₂Te₃.", "With spin–orbit coupling a gap in r²SCAN+rVV10 is usually too narrow, unless the bands are inverted, so it needn't be nearer the real one than the gap without."], "caution": "Some of these results are doubtful; see the notes after them.", "structure": {"cell": {"a": 4.083, "b": 5.559, "c": 12.976}, "sites": [["Bi", "4i", 0, 0, 0.1607], ["Se", "2b", 0, 0.5, 0.5], ["S", "4j", 0.5, 0, 0.3082]], "relaxed_in": "r²SCAN+rVV10", "starting_structure": "a calculated one from the Alexandria database"}, "values": {"barrier_eV": 0.66, "path_crosses_the_crystal": "along a", "hops_calculated_in_DFT": [{"between": "form B and form A", "length_Å": 2.03, "direction": "along a", "saddle_above_the_lowest_form_eV": 0.66}], "energy_above_the_lowest_form_eV": {"form B": 0.0, "form A": 0.32}, "neighbours_of_the_moving_ion": {"at_the_limiting_saddle": "2 S at 2.73 Å and 2 Se at 2.80 to 2.85 Å", "nearest_other_atom_there": "Bi at 3.82 Å", "nearest_S_there_had_they_not_moved": "2.74 Å"}, "by_the_learned_potential_alone": {"barrier_without_size_correction_eV": null, "energies_along_the_limiting_hop_without_size_correction_eV": [0.19, 0.24, 0.33, 0.38, 0.24, 0.07, 0.0], "limiting_hop_bows_by_Å": 0.0}}, "ground_state": {"method": "r²SCAN+rVV10", "program": "dft", "energy_above_hull_meV_per_atom": 81, "magnetic_order": "none"}, "notes_on_the_results": {"notes": ["The supercell has 45 atoms and repeats every 12.2 Å, with the crystal's lattice held. The interstitial is made by adding Bi³⁺, against a uniform background charge, so no polaron goes with it. A real interstitial may take a lower charge than that. The lattice is r²SCAN+rVV10's, and HSE06's own could give another barrier. Nothing is added to HSE06 for the dispersion forces that the ground state's method has. The potential has no notion of charge, so its own energies may be those of another charge.", "As the potential relaxes it in this supercell, without DFT, the interstitial can rest in several forms. Form A is at (0.00, 0.00, 0.50), with 4 S at 2.91 to 3.03 Å and 2 Se at 2.94 Å. Form B, which is 0.18 eV higher, is at (0.00, 0.50, 0.00), with 2 S at 2.71 Å and 4 Se at 3.01 Å.", "The potential's figures are counted from its own lowest form, which it puts 0.18 eV below the one that is lowest in HSE06.", "The barrier isn't corrected for the strain between the defect and its periodic copies, which is often worth 0.1 eV. The potential's correction, from a cell of 270 atoms (21.1 Å), wasn't applied, since the potential misses HSE06's energy for a form or saddle here by over 0.2 eV. With the larger cell's energies, the potential's own barrier would go from 0.38 to 0.63 eV. No elastic band was run there, and its forms and saddles were only relaxed again, so one of them may have turned into another.", "For comparison, r²SCAN+rVV10 by the DFT code puts the limiting saddle 0.37 eV above the same form of the interstitial, in the same supercell, where HSE06 has 0.66.", "On the interstitial as r²SCAN+rVV10 had relaxed it, HSE06 found forces of 0.10 eV/Å (rms), and took 5 steps, which moved atoms by up to 0.69 Å. On the saddle as r²SCAN+rVV10 had relaxed it, HSE06 found forces of 0.10 eV/Å (rms), and took 1 step, which moved atoms by up to 0.11 Å.", "Of 13 candidate hops, the potential has a finished band for 10. With no correction for the cell's size, it has the limiting hop's top at 0.38 eV. The lowest hops that this calculation left to the potential are one from form B to form B, of 5.56 Å along b, with its top at 1.09 eV; one from form B to form A, in which 2 atoms move, but not in step, by 4.85 and 4.02 Å, at 1.11 eV; one from form B to form B, in which 2 atoms move, but not in step, by 5.37 and 3.46 Å, at 1.13 eV. Those with no finished band include one from form B to form A, in which 2 atoms move, by 5.99 and 5.35 Å, whose roughly relaxed middle lies at 0.65 eV.", "The potential's own barrier has no value, since the top of a hop that may decide the barrier changes from 0.38 to 0.63 eV between supercells of 45 and 270 atoms. Taken as they stand, its energies give 0.38 eV in this supercell.", "The remaining notes are on the crystal's structure and ground state.", "Another structure of this formula, one built by analogy with a form of Bi₂Te₂Se, in space group R-3m, lies 39 meV per atom below the crystal."]}, "run_times": {"this_property": ["HSE06 single point, 11 runs: from 9 s (5 atoms, 48 k-points) to 66 s (46 atoms, 1 k-point, charged cell) on 16 vCPUs (AMD EPYC), summing to 8.9 min.", "The learned potential PET-MAD, relaxations and nudged elastic bands for an interstitial's hops, then single points of the smaller cell in PET-OMat (46 atoms, at least 10 paths, minima and saddles relaxed again with 271 atoms): 2.1 h on 16 vCPUs (AMD EPYC).", "The learned potential PET-MAD, finite-difference Hessian to precondition DFT's steps, 3 runs (46 atoms): 40 to 49 s each on 4 vCPUs (AMD EPYC), summing to 2.2 min.", "r²SCAN+rVV10 single point, 13 runs (46 atoms, 1 k-point, charged cell): 19 to 30 s each on 4 vCPUs (AMD EPYC), summing to 5.0 min.", "Together these used 37 vCPU-hours."]}}